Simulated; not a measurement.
{"material": "amorphous Tm₀.₆Al₀.₄O₁.₅ on GaN", "family": "amorphous insulators on GaN and silicon carbide", "design": {"channel": "GaN", "host": "Tm", "guest": "Al", "share": 0.4, "nitrogen": 0}, "what": "one cell of amorphous Tm₀.₆Al₀.₄O₁.₅", "formula": "Al17Tm25O63", "method": "Quenched from the melt with the learned potential PET-MAD, which also gave the vibrations, and relaxed with its cell in r²SCAN (our DFT code). The gap with vibrations is from one snapshot, so its difference from the gap at rest is noisy. A gap is at Γ. It passes over one filled level for every 20 anions, and up to as many empty ones that are spread over fewer than ten atoms. The optical permittivity is from r²SCAN in VASP.", "check_against_measurements": {"summary": "Barriers for holes were compared with 18 photoemission values from three groups, mostly of simple oxides on GaN. A change of insulator within one group's values was 0.63 eV off, against 1.03 eV for predicting no change, but among the metal oxides alone it was hardly better than predicting no change. Barriers for electrons failed the same check (1.6 eV off, no better than no change), and oxynitrides, the interface's own dipole and the other properties are unchecked.", "properties": {"barrier for holes": {"bar": "missed, with an error in a change of 0.63 eV, where 0.5 was allowed and predicting no change gives 1.03", "least_change_taken_as_resolved": "0.65 eV"}}, "failed": {"barrier for electrons": "an error in a change of 1.63 eV, against a bar of 0.50 and 1.60 for predicting no change"}}, "known_limit": "Against 12 measured cases on GaN and SiC, ten of this method's conduction edges were within about 0.8 eV, as often high as low. MgO's was about 3 eV too low, and that of an oxide of Al and Ti 1.5 eV too high. So a change in the barrier for electrons between insulators was no better than predicting none. Where our DFT code holds a lanthanide's 4f shell in the core, it uses pslibrary's PAW files with an added f projector. That projector was set by agreement with VASP, so a repeat in VASP isn't wholly independent.", "caveats": ["The learned potential treated Tm as Lu. DFT has Tm with its 4f shell in the core, so the edges leave out any 4f levels.", "By our own rule, a cell is partly crystallised if its cations' strongest Bragg peak is over half a perfect crystal's. Glassy ones have 0.15 to 0.4 of it, and some lie between.", "The hybrid's gaps of these glasses can miss those of real films by about 2 eV either way. Silica's is 9.9 eV against a measured 8.9 (Afanas'ev and Stesmans, 2000), and MgO's barriers on GaN are 2.3 eV for holes and 0.1 for electrons, against a measured 1.2 and 2.8 (Supardan and colleagues, 2019)."], "quench_ps": 14.7, "partly_crystallised": false, "density_g_cm3": 6.777, "optical_permittivity_zz": 3.286, "gap_ev": {"r2scan": 4.368, "hse06": 5.405, "dielectric_dependent_pbe0": 6.655, "dielectric_dependent_pbe0_with_vibrations": 6.34}, "cations": {"Al": {"anions_around": 4.294, "median_bond_angstrom": 1.772}, "Tm": {"anions_around": 6.52, "median_bond_angstrom": 2.257}}, "largest_force_left_ev_angstrom": 0.025, "structure_from_learned_potential": {"lattice_angstrom": [[11.186, 0.0, 0.0], [0.0, 11.186, 0.0], [0.0, 0.0, 11.186]], "sites_fractional": [["O", 0.6708, 0.8058, 0.4353], ["Al", 0.0703, 0.9599, 0.4074], ["Tm", 0.5812, 0.9797, 0.0598], ["Tm", 0.2824, 0.6739, 0.8728], ["Al", 0.2962, 0.8717, 0.4415], ["O", 0.4773, 0.0792, 0.9124], ["O", 0.798, 0.2794, 0.8158], ["Al", 0.4402, 0.3012, 0.4142], ["O", 0.1753, 0.7703, 1.0], ["O", 0.9662, 0.1861, 0.1719], ["Tm", 0.1635, 0.1576, 0.5796], ["O", 0.7418, 0.8871, 0.9996], ["O", 0.1054, 0.4173, 0.1318], ["Al", 0.0183, 0.7604, 0.9806], ["O", 0.2075, 0.2336, 0.2293], ["O", 0.3955, 0.9352, 0.3425], ["O", 0.4651, 0.2999, 0.7703], ["O", 0.2706, 0.4889, 0.8063], ["O", 0.287, 0.1348, 0.7357], ["Tm", 0.0679, 0.0333, 0.1041], ["O", 0.0218, 0.1047, 0.4458], ["O", 0.6005, 0.5813, 0.1155], ["Al", 0.4445, 0.8338, 0.6648], ["O", 0.7169, 0.1196, 0.1058], ["O", 0.3547, 0.8396, 0.7906], ["O", 0.3492, 0.294, 0.9905], ["O", 0.8389, 0.7336, 0.6145], ["Tm", 0.216, 0.2897, 0.8482], ["O", 0.1657, 0.3622, 0.6553], ["O", 0.9864, 0.504, 0.6646], ["O", 0.5825, 0.7553, 0.6914], ["Tm", 0.7729, 0.5826, 0.0332], ["Tm", 0.3616, 0.4264, 0.6411], ["Tm", 0.5943, 0.2539, 0.1772], ["O", 0.6079, 0.2998, 0.9872], ["O", 0.1169, 0.9467, 0.7834], ["O", 0.8316, 0.2614, 0.5094], ["O", 0.3301, 0.252, 0.5188], ["Tm", 0.6146, 0.7098, 0.261], ["O", 0.5271, 0.1683, 0.4372], ["Al", 0.0059, 0.4646, 0.0216], ["Tm", 0.7045, 0.8827, 0.6087], ["O", 0.1267, 0.6629, 0.7575], ["O", 0.3282, 0.5859, 0.0873], ["O", 0.6436, 0.2176, 0.6376], ["O", 0.7993, 0.9814, 0.7413], ["Tm", 0.2943, 0.998, 0.8807], ["Al", 0.0655, 0.2977, 0.2279], ["O", 0.8591, 0.4128, 0.0603], ["Tm", 0.819, 0.2325, 0.9968], ["Tm", 0.0882, 0.4606, 0.5013], ["Al", 0.6785, 0.2083, 0.4811], ["O", 0.893, 0.9397, 0.2893], ["O", 0.5095, 0.4093, 0.5003], ["Tm", 0.4622, 0.1467, 0.6392], ["Tm", 0.8206, 0.4225, 0.3988], ["O", 0.2647, 0.5281, 0.4976], ["Al", 0.333, 0.6507, 0.4343], ["O", 0.5021, 0.0909, 0.1977], ["O", 0.7317, 0.0524, 0.4721], ["Tm", 0.3002, 0.3989, 0.1374], ["Tm", 0.3175, 0.0814, 0.2379], ["O", 0.7026, 0.5607, 0.8541], ["O", 0.0073, 0.8409, 0.488], ["O", 0.4321, 0.3325, 0.2619], ["Tm", 0.8629, 0.75, 0.3928], ["Al", 0.4709, 0.644, 0.0584], ["O", 0.0074, 0.3594, 0.3595], ["O", 0.7136, 0.5752, 0.3666], ["Al", 0.4803, 0.239, 0.9181], ["O", 0.7453, 0.484, 0.5931], ["O", 0.4748, 0.6612, 0.9055], ["Tm", 0.869, 0.1257, 0.3393], ["Al", 0.8674, 0.5808, 0.6055], ["Tm", 0.6555, 0.3865, 0.7495], ["Al", 0.5785, 0.6353, 0.7956], ["Al", 0.1099, 0.5005, 0.7616], ["Al", 0.8182, 0.8734, 0.1543], ["O", 0.0246, 0.1676, 0.7133], ["O", 0.9325, 0.8054, 0.8543], ["O", 0.1511, 0.9612, 0.2682], ["Tm", 0.5916, 0.5816, 0.513], ["Al", 0.0463, 0.0747, 0.834], ["O", 0.1453, 0.132, 0.9424], ["O", 0.9206, 0.064, 0.9301], ["Tm", 0.5783, 0.9824, 0.3655], ["O", 0.4629, 0.7901, 0.1222], ["O", 0.4717, 0.6342, 0.3714], ["O", 0.5134, 0.9629, 0.6041], ["O", 0.7138, 0.2714, 0.3256], ["Al", 0.8412, 0.9296, 0.8869], ["O", 0.6637, 0.9009, 0.2172], ["O", 0.5161, 0.5329, 0.6945], ["O", 0.2772, 0.9837, 0.0803], ["O", 0.3613, 0.7683, 0.5465], ["Tm", 0.8374, 0.1654, 0.6762], ["O", 0.2063, 0.9787, 0.5058], ["O", 0.8076, 0.7177, 0.1945], ["Tm", 0.0289, 0.8078, 0.6859], ["Tm", 0.2738, 0.8032, 0.1656], ["O", 0.2418, 0.7476, 0.3518], ["O", 0.9669, 0.8739, 0.0785], ["O", 0.0658, 0.4112, 0.8876], ["O", 0.9694, 0.6156, 0.0097], ["O", 0.9374, 0.5763, 0.456]]}, "structure_after_r2scan": {"lattice_angstrom": [[11.451, -0.147, 0.046], [-0.147, 11.176, 0.19], [0.046, 0.19, 10.899]], "sites_fractional": [["O", 0.6773, 0.8001, 0.43], ["Al", 0.0821, 0.9528, 0.4115], ["Tm", 0.5722, 0.9952, 0.0522], ["Tm", 0.2898, 0.6772, 0.885], ["Al", 0.3005, 0.8664, 0.4495], ["O", 0.4686, 0.0859, 0.8903], ["O", 0.8047, 0.2969, 0.8221], ["Al", 0.4481, 0.2945, 0.4146], ["O", 0.1926, 0.8022, 0.0031], ["O", 0.9652, 0.2017, 0.1695], ["Tm", 0.1684, 0.1535, 0.575], ["O", 0.7289, 0.8989, 0.9916], ["O", 0.1114, 0.43, 0.1534], ["Al", 0.0385, 0.769, 0.9503], ["O", 0.2015, 0.2298, 0.2301], ["O", 0.3934, 0.9425, 0.3459], ["O", 0.448, 0.2979, 0.7559], ["O", 0.2529, 0.5118, 0.7838], ["O", 0.2732, 0.1185, 0.7392], ["Tm", 0.0471, 0.0303, 0.1272], ["O", 0.0321, 0.0957, 0.4407], ["O", 0.6178, 0.5897, 0.1032], ["Al", 0.4502, 0.8268, 0.666], ["O", 0.7059, 0.1468, 0.0735], ["O", 0.3564, 0.8423, 0.7903], ["O", 0.3193, 0.2864, 0.9777], ["O", 0.8261, 0.7158, 0.6071], ["Tm", 0.1838, 0.2778, 0.8361], ["O", 0.1709, 0.3422, 0.6411], ["O", 0.9991, 0.5254, 0.6739], ["O", 0.5835, 0.7494, 0.6853], ["Tm", 0.7942, 0.6139, 0.0139], ["Tm", 0.3598, 0.4247, 0.635], ["Tm", 0.6019, 0.2718, 0.1649], ["O", 0.5686, 0.3237, 0.9703], ["O", 0.0796, 0.9186, 0.8122], ["O", 0.8326, 0.2494, 0.5226], ["O", 0.3359, 0.2353, 0.513], ["Tm", 0.6187, 0.7162, 0.2517], ["O", 0.5358, 0.1683, 0.4495], ["Al", 0.0109, 0.4802, 0.0455], ["Tm", 0.7074, 0.8788, 0.6015], ["O", 0.1041, 0.6865, 0.8139], ["O", 0.3381, 0.5786, 0.0736], ["O", 0.6465, 0.1985, 0.6594], ["O", 0.8398, 0.9517, 0.7236], ["Tm", 0.2845, 0.9861, 0.892], ["Al", 0.0686, 0.2991, 0.2382], ["O", 0.8623, 0.433, 0.0672], ["Tm", 0.8465, 0.2437, 0.0018], ["Tm", 0.0907, 0.4582, 0.5066], ["Al", 0.6829, 0.1969, 0.497], ["O", 0.8965, 0.9722, 0.2472], ["O", 0.5038, 0.4139, 0.4923], ["Tm", 0.4589, 0.1331, 0.6533], ["Tm", 0.8189, 0.4165, 0.4031], ["O", 0.2647, 0.5213, 0.4828], ["Al", 0.3411, 0.6476, 0.4309], ["O", 0.5169, 0.1032, 0.2033], ["O", 0.7327, 0.045, 0.4716], ["Tm", 0.2974, 0.3929, 0.132], ["Tm", 0.3316, 0.0966, 0.237], ["O", 0.7061, 0.5589, 0.8465], ["O", 0.9931, 0.8384, 0.4777], ["O", 0.4279, 0.3154, 0.2549], ["Tm", 0.8577, 0.73, 0.3871], ["Al", 0.4826, 0.6389, 0.0544], ["O", 0.0038, 0.3462, 0.3729], ["O", 0.721, 0.5744, 0.3624], ["Al", 0.4516, 0.2429, 0.9096], ["O", 0.7463, 0.4678, 0.5935], ["O", 0.4787, 0.6632, 0.8979], ["Tm", 0.8746, 0.1337, 0.3513], ["Al", 0.8648, 0.5657, 0.6127], ["Tm", 0.6453, 0.3768, 0.7696], ["Al", 0.582, 0.628, 0.7927], ["Al", 0.0989, 0.5304, 0.7922], ["Al", 0.8073, 0.8893, 0.1418], ["O", 0.0345, 0.1657, 0.7224], ["O", 0.8931, 0.7633, 0.8631], ["O", 0.1582, 0.9575, 0.2649], ["Tm", 0.5994, 0.5813, 0.5134], ["Al", 0.0367, 0.0606, 0.8425], ["O", 0.1326, 0.1121, 0.9541], ["O", 0.8968, 0.0767, 0.9072], ["Tm", 0.5765, 0.988, 0.3662], ["O", 0.4725, 0.7808, 0.1233], ["O", 0.4791, 0.6392, 0.3704], ["O", 0.5186, 0.9556, 0.5971], ["O", 0.7186, 0.2666, 0.327], ["Al", 0.8502, 0.9145, 0.8937], ["O", 0.6616, 0.914, 0.2122], ["O", 0.5193, 0.5238, 0.6955], ["O", 0.3345, 0.9899, 0.084], ["O", 0.3654, 0.7581, 0.5514], ["Tm", 0.84, 0.1621, 0.7025], ["O", 0.2044, 0.9619, 0.5153], ["O", 0.809, 0.7351, 0.1885], ["Tm", 0.9863, 0.8051, 0.6863], ["Tm", 0.2927, 0.8176, 0.1701], ["O", 0.2494, 0.7475, 0.3544], ["O", 0.9567, 0.8885, 0.0345], ["O", 0.0643, 0.4175, 0.9071], ["O", 0.9951, 0.6321, 0.032], ["O", 0.9361, 0.5647, 0.4586]]}, "run_times": ["r²SCAN and HSE06 on the channel's crystal in our DFT code (4 atoms): 11 s on 16 vCPUs (Intel Xeon).", "melt, quench and vibrations of the glass with PET-MAD, 6 runs (105 atoms): 1,740 to 2,199 s each on 4 vCPUs (AMD EPYC).", "r²SCAN relaxation of the glass in our DFT code, 6 runs (105 atoms): 150 to 764 s each on 16 vCPUs (Intel Xeon).", "levels of the glass in our DFT code, once with HSE06 and twice with dielectric-dependent PBE0, 6 runs (105 atoms): 295 to 700 s each on 16 vCPUs (Intel Xeon).", "melt and quench of the insulator on the channel with PET-MAD, 10 runs (287 atoms): 1,107 to 1,743 s each on 16 vCPUs (AMD EPYC, Intel Xeon).", "r²SCAN relaxation of the stack in our DFT code, 10 runs (377 atoms): 542 to 1,659 s each on 16 vCPUs (Intel Xeon)."]}